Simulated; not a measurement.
{"film": "amorphous In–Ga oxide (In:Ga = 1:2)", "defect": "an oxygen vacancy", "method": "Plane-wave PAW DFT in VASP 6.6.1, with the potentials In_d, Ga_d_GW, Zn, O and H, at 450 eV, in a periodic amorphous cell of about 72 metal atoms, made self-consistent at the one k-point (¼, ¼, ¼). Each run begins with a rough one in PBEsol, which in a charged cell gives a BRMIX warning, as it starts from neutral atoms. Every run is a single point at a structure that r²SCAN relaxed in our DFT code, in a cell that a learned potential had quenched. A defect's structure is a minimum from a search about one site. It needn't be the lowest there, nor its charge the stable one. The cell has one defect for about 100 O, and a uniform background cancels any charge. Its O are matched to the perfect film's by the least movement, which also names any vacant site, and a distance from the defect is from the nearest of that site and its H. r²SCAN and LAK are meta-GGAs, and HSE06 is a screened hybrid. A shift is a core electron's binding energy, as XPS sees it, less its element's mean in the perfect cell. An initial-state shift has no hole, and is that of the depth of r²SCAN's 1s level, for the metals too. A shift with the hole comes from the cost in total energy of taking an electron from one atom's O 1s, In 3d, Ga 2p or Zn 2p shell and out of the cell, while the valence electrons relax, without spin, and the atoms and the other core electrons are held. That cost less the 1s level's depth is set against its mean over eight O, or two atoms of that metal, drawn at random from the perfect cell, and the difference is added to the initial-state shift. A defect's cell is aligned with the perfect one on the levels of the half of the atoms that lie furthest from the defect. The atoms described are any hydroxyl's O, the nearest metal to any H on metal and, where electrons are trapped, the nearby metal or pair of metals whose spheres gain most s electrons in r²SCAN. Beside an H, those must also match the metals that hold the electrons in our DFT code. If that leaves no O or no metal, the most changed one is added, which is that within 4 Å whose 1s level the defect moves most, up or down. In, Ga and Zn count as bonded to O within 2.65, 2.35 and 2.5 Å, and to H within 2.45, 2.2 and 2.25, and H to O within 1.3.", "film's_making": "The film is modelled by 8 cubic, periodic and stoichiometric cells of 180 atoms, with no surface and no hydrogen of their own. A learned potential cooled each from a melt, at 10 K/ps from 1,900 to 700 K, at no pressure. r²SCAN relaxed the cells to zero pressure, though a cube keeps a shear stress of about 1 GPa, and aged them: it put a vacancy (neutral, and +2) or a proton at each O, or a hydride beside each metal atom, relaxed, undid that and relaxed again, and kept any form that was over 0.04 eV lower with no O–O or metal–metal bond. A wider search can still find lower ones. A sputtered or ALD film isn't made so, and its structure may differ.", "known_errors": "An initial-state shift can have the wrong sign beside a defect: in our first 450 or so defects, r²SCAN's hole added 0.4 to 1.0 eV at a hydroxyl, and took 0.3 to 1.0 eV from a metal with trapped electrons, 0.2 ± 0.1 from a hydride's metal and 0.1 ± 0.2 from an O beside a vacancy. Beside a charged defect that was alone, with no free carriers, the shifts would be roughly 0.2 eV higher for each positive charge and lower for each negative one, which can be 100% of them, and that isn't added. The few drawn atoms leave the zero of the shifts with a hole unsure by about 0.04 eV, or 8% of a shift of 0.5 eV. In five defects' cells, a cutoff of 600 eV or four k-points moved r²SCAN's shifts by at most 0.01 eV, or 2% of their mean size. Between gases, such shifts were within about 5% of those of PySCF with all electrons, though each metal had only two or three gases. No larger cell was tried, and no second code has repeated a film.", "lab_check": "Against hydroxyls' measured O 1s shifts in eight crystalline hydroxides and oxyhydroxides, r²SCAN's were 14% (0.16 eV) off on average, mostly too small, which passes our bar of 25%. LAK's and HSE06's were 12% off. In amorphous InGaZnO₄, ZnGa₂O₄ and ZnAl₂O₄, seven separations of O 1s from a metal's line, less the same in that metal's own oxide, were 92% (0.23 eV) off in r²SCAN, which misses that bar, though the sources themselves scatter by 0.1 to 0.3 eV. The shifts of metal–metal bonds in GaSe and InSe had the right sign and were 33% too small, but are too few for a test. No shift at a vacancy or a hydride was checked.", "series": "XPS shifts: oxygen vacancies in amorphous In–Ga oxide (In:Ga = 1:2)", "cell": {"name": "cell 8, site 95", "atoms_with_no_defect": "In24 Ga48 O108", "side_Å": 13.18, "film's_density_g/cm³": 5.82}, "charge": "0", "metals_about_the_vacant_site_in_the_perfect_film": "In2Ga", "atoms_within_4_Å_of_the_defect_or_described_below,_by_their_numbers_in_this_cell,_xyz_in_Å": "the vacant site: 0.00 0.00 0.00; In 16: -1.46 -0.07 0.70; Ga 41: -0.38 0.75 -1.57; In 17: 2.13 -1.62 0.30; O 82: -1.78 -2.22 0.15; O 87: 2.23 -0.86 -1.61; O 124: -0.57 -1.06 -2.62; O 132: 2.62 0.15 1.41; O 125: -1.09 -0.21 2.77; Ga 37: 1.95 1.93 1.29; O 102: 0.86 -2.32 1.75; O 86: 2.13 2.14 -0.48; O 95: 0.95 1.38 -2.71; O 134: -0.57 3.02 -0.96; Ga 62: -1.66 -2.28 -1.66; O 144: -2.23 1.80 1.65; O 152: -3.39 0.37 -0.07; O 103: 0.47 2.79 1.95; Ga 39: 1.18 -1.87 -2.74; O 176: -1.79 1.50 -2.72; Ga 46: 0.08 -1.51 3.28; O 106: 0.80 -3.30 -1.65; Ga 65: 1.16 3.26 -1.72; In 0: 3.09 1.10 -2.08; In 23: -1.31 3.56 1.01", "atoms": [{"line": "O 1s of atom 106", "is": "the most changed O within 4 Å", "neighbours_(and_how_many_O_each_metal_has)": "Ga at 1.82 Å (4 O), Ga at 1.84 Å (4 O)", "from_the_defect_Å": 3.78, "in_the_perfect_film": "Ga at 1.85 Å (4 O), Ga at 1.89 Å (4 O), In at 2.45 Å (5 O)", "moved_from_there_Å": 0.47, "initial-state_shift_in_r²SCAN_eV": -0.14, "of_which_the_change_from_the_perfect_film_eV": -0.46, "shift_with_the_hole_eV": {"r²SCAN": -0.22, "LAK": -0.21, "HSE06": -0.23}}, {"line": "Ga 2p of atom 41", "is": "a metal with a share of the trapped electrons", "neighbours": "O at 1.87, 1.97 and 2.11 Å; nearest metal In at 2.64 Å", "from_the_defect_Å": 1.78, "in_the_perfect_film": "O at 1.82, 1.85, 1.91, 2.12 and 2.16 Å; nearest metal Ga at 2.88 Å", "moved_from_there_Å": 0.14, "s_electrons_gained_in_r²SCAN": 0.12, "initial-state_shift_in_r²SCAN_eV": 0.41, "of_which_the_change_from_the_perfect_film_eV": 0.1, "shift_with_the_hole_eV": {"r²SCAN": -0.13, "LAK": -0.08, "HSE06": -0.14}}, {"line": "In 3d of atom 16", "is": "a metal with a share of the trapped electrons", "neighbours": "O at 2.11, 2.12, 2.24 and 2.24 Å; nearest metal Ga at 2.64 Å", "from_the_defect_Å": 1.62, "in_the_perfect_film": "O at 2.07, 2.08, 2.10, 2.14 and 2.21 Å; nearest metal Ga at 2.97 Å", "moved_from_there_Å": 0.57, "s_electrons_gained_in_r²SCAN": 0.1, "initial-state_shift_in_r²SCAN_eV": 0.02, "of_which_the_change_from_the_perfect_film_eV": 0.2, "shift_with_the_hole_eV": {"r²SCAN": -0.38, "LAK": -0.41, "HSE06": -0.41}}], "other_atoms_within_4_Å": {"columns": "the atom (and its neighbours), its distance from the defect in Å, its initial-state shift in r²SCAN, and the change in that from the perfect film, in eV", "rows": ["In 17 (4 O, was 5 O) 2.69 0.32 0.48", "O 82 (InGa2) 2.85 0.03 -0.30", "O 87 (In2Ga) 2.88 0.13 0.26", "O 124 (InGa3) 2.88 0.58 -0.13", "O 132 (InGa2) 2.97 0.30 0.11", "O 125 (InGa2) 2.98 -0.12 0.03", "Ga 37 (4 O) 3.03 -0.06 0.09", "O 102 (In2Ga) 3.03 0.24 0.28", "O 86 (InGa2) 3.06 -0.44 -0.04", "O 95 (In2Ga2) 3.19 -0.12 -0.08", "O 134 (InGa2, was InGa3) 3.22 -0.21 -0.20", "Ga 62 (4 O) 3.28 0.18 -0.17", "O 144 (In2Ga2) 3.31 -0.64 -0.08", "O 152 (InGa2) 3.41 -0.53 -0.30", "O 103 (InGa2) 3.44 -0.13 -0.01", "Ga 39 (4 O) 3.52 0.18 -0.07", "O 176 (InGa2) 3.59 0.45 -0.12", "Ga 46 (4 O) 3.61 -0.34 0.11", "Ga 65 (6 O) 3.86 -0.26 -0.13", "In 0 (6 O) 3.89 -0.34 0.02", "In 23 (6 O) 3.93 -0.47 0.02"]}, "initial-state_shifts_in_r²SCAN_of_the_cell's_107_O": {"mean_change_from_the_perfect_film_of_the_14_within_4_Å_eV": -0.07, "greatest_eV": {"here": 0.9, "at_the_same_sites_in_the_perfect_film": 0.97}, "number_over_+0.8_eV": {"here": 3, "at_the_same_sites_in_the_perfect_film": 3}}, "mean_seconds_for_one_hole_on_16_vCPUs,_with_the_last_two_starting_from_r²SCAN's_orbitals": {"the start in PBEsol": 235, "r²SCAN": 422, "LAK": 543, "HSE06": 2464}, "run_times": ["r²SCAN ground state, with core levels and field gradients, in VASP, 2 runs (179 to 180 atoms): 775 to 852 s each on 16 vCPUs (AMD EPYC).", "single points with a core hole in r²SCAN, then LAK, then HSE06, in VASP, 3 runs (179 atoms): 3,461 to 4,047 s each on 16 vCPUs (AMD EPYC, Intel Xeon).", "LAK ground state, with core levels and field gradients, in VASP (179 atoms): 786 s on 16 vCPUs (AMD EPYC).", "HSE06 ground state, with core levels and field gradients, in VASP (179 atoms): 3,451 s on 16 vCPUs (AMD EPYC)."]}